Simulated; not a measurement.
{"title": "PH₃(g) → PH₂* + H*, at an adatom and the nearest rest atom (bare Ge and bare Ge) on Ge(111)-2×2 with adatoms", "sort": "dissociative adsorption", "process": "epitaxy on Ge from the vapour, or its doping, pretreatment or contamination", "equation": "PH₃(g) → PH₂* + H*", "surface": "Ge(111)-2×2 with adatoms: one adatom over a second-layer atom (the T4 site) and one rest atom in each 2×2 unit, as a model of the clean face's larger reconstruction. It is clean. The site is an adatom and the nearest rest atom (Ge and Ge), which are bare. In the equation, * marks a group on the surface.", "molecules": ["phosphine"], "series": [{"series": "dissociative adsorption, as the crystal changes (reaction: PH₃(g) → PH₂* + H*; face: (111)-2×2 with adatoms; cover of the other sites: none; site: an adatom and the nearest rest atom)", "what_changes": "the crystal", "here": "Ge, at an adatom and the nearest rest atom (bare Ge and bare Ge)"}, {"series": "dissociative adsorption, as the face changes (reaction: PH₃(g) → PH₂* + H*; crystal: Ge; cover of the other sites: none)", "what_changes": "the face", "here": "(111)-2×2 with adatoms, at an adatom and the nearest rest atom (bare Ge and bare Ge)"}, {"series": "dissociative adsorption, as the reaction changes (crystal: Ge; face: (111)-2×2 with adatoms; cover of the other sites: none; at an adatom and the nearest rest atom (bare Ge and bare Ge))", "what_changes": "the reaction", "here": "PH₃(g) → PH₂* + H*"}], "method": {"slab": "The slab has 8 atomic layers, and was built at the bulk's r²SCAN+rVV10 lattice constants. Its lowest two layers are held, as is the underside's ending of H. The top's reconstruction and cover were chosen, and weren't tested against others. For this record DFT relaxed all but the 36 held atoms of the slab's 111 (Ge₉₉H₁₂), in a periodic cell of 13.86 by 13.86 Å at 60° (1.66 nm²) that is 30 Å high.", "dft": "Plane-wave PAW DFT in our DFT code, with a cutoff of 510 eV (around which the plane waves fade out), a 2×2 mesh of k-points shifted from Γ by 0.5 and 0.5 of a step, Gaussian smearing of 0.02 eV and a dipole correction. Each gas is one molecule in a box, at the same cutoff. Structures were converged on r²SCAN+rVV10's own forces, to 0.03 eV/Å unless a doubt says otherwise, by our optimiser, in which a learned potential only chooses the next point. Each energy is then a single point with a search for lower electronic states, magnetic ones included. The values in HSE06-D3(BJ), rev-vdW-DF2 and RPBE are such single points on r²SCAN+rVV10's structures, and not those methods' own minima or saddles. RPBE has no dispersion term, so can put a state that dispersion binds, as it does a large adsorbed molecule, far too high.", "search": "Paths were searched with the potential PET-MAD (PET-MAD-S 1.6, learned from r²SCAN without spin), with D3(BJ) added. From 4 choices of reacting atoms it relaxed 98 poses with the bonds half made, tried to climb from 9 of them to saddles, and drove the bonds from 10 other starts, and found 16 paths, repeats included. The choices were of these sorts: PH₂ goes to the Ge adatom and H to the Ge rest atom; PH₂ goes to the Ge rest atom and H to the Ge adatom. 3 of the lowest paths were then tried in DFT. The record gives one that runs downhill from the gas if there is one, and otherwise the lowest, preferring those without side reactions. Each saddle has a negative curvature in DFT, and was followed down on both sides. A lower path, or another reaction altogether, may exist. Any barrier between the gas and the path's start wasn't searched for in DFT.", "zero_point_terms": "They are harmonic, from the vibrations of 15 atoms at and around the reacting bonds, with all the others held. Each is for r²SCAN+rVV10's own states, and needn't suit a method whose value is between others.", "warnings": "The optimiser's points go through the program's interface for dynamics, which can warn of a trajectory's energy whenever the search jumps to an unrelated structure. A real change of electronic state at a given structure shows against its single point, and is then listed as a doubt."}, "known_errors": ["This sort of step missed our check against measurements. Against 3 measured activation energies of hydrides' and HCl's sticking on Si(001) and Ge(001), with zero-point terms added and the lowest of our mechanisms for each, r²SCAN+rVV10 was off by 0.33 eV on average (98% of their mean size), and too low in each. On the same structures the error was 0.26 eV (77%) in HSE06-D3(BJ), 0.21 eV (62%) in rev-vdW-DF2, 0.19 eV (57%) in RPBE. An apparent activation energy of sticking is only a rough measure of the saddle's energy from the gas.", "In 94 random steps of this kind, a second search with two to four times the tries found a path more than 0.1 eV lower, or one with no barrier, in 6, where barriers averaged 1.0 eV. Six slower ones hadn't ended, and neither search can find a mechanism that wasn't among its routes.", "On our structures, mostly of non-metals, VASP's single points repeated 133 of r²SCAN+rVV10's barriers to 0.008 eV on average (1% of their mean size), and 159 reaction energies to 0.012 eV (1%). A finer k-mesh moved such values by under 0.01 eV on average (under 1%), and by 0.17 eV at most.", "Energies are electronic ones, extrapolated to no smearing, with no zero-point, thermal or entropy terms and no spin–orbit coupling. They hold for this slab and coverage, and the slab's size wasn't varied for this case."], "reacting_bonds": {"site_and_mechanism": "PH₂ goes to the Ge rest atom and H to the Ge adatom", "bonds_to_form": ["P112–Ge3", "H113–Ge110"], "bonds_to_break": ["P112–H113"], "bonds_free_to_break_or_stay": ["Ge110–Ge4"]}, "outcome": "One saddle was found on the path.", "values": [{"quantity": "barrier", "definition": "The energy of the saddle less that of the path's start.", "eV": {"r²SCAN+rVV10": 0.28, "HSE06-D3(BJ)": 0.4, "rev-vdW-DF2": 0.3, "RPBE": 0.32}, "agreement": "The slab's 3 methods with dispersion span 0.12 eV, or 43% of r²SCAN+rVV10's value.", "zero_point_term_to_add_eV": {"r²SCAN+rVV10": -0.12}}, {"quantity": "saddle's energy from the gas", "definition": "The energy of the saddle less that of the reactants apart. It's negative where the saddle lies below the gas's level.", "eV": {"r²SCAN+rVV10": 0.04, "HSE06-D3(BJ)": -0.02, "rev-vdW-DF2": 0.21, "RPBE": 0.66}, "agreement": "The slab's 3 methods with dispersion lie on both sides of zero, and span 0.23 eV. RPBE, without dispersion, has the same sign as r²SCAN+rVV10.", "zero_point_term_to_add_eV": {"r²SCAN+rVV10": -0.04}}, {"quantity": "reverse barrier", "definition": "The energy of the saddle less that of the path's end.", "eV": {"r²SCAN+rVV10": 0.99, "HSE06-D3(BJ)": 1.1, "rev-vdW-DF2": 0.82, "RPBE": 0.93}, "agreement": "The slab's 3 methods with dispersion span 0.28 eV, or 28% of r²SCAN+rVV10's value.", "zero_point_term_to_add_eV": {"r²SCAN+rVV10": -0.07}}, {"quantity": "largest rise", "definition": "Each method's own largest rise from one state to a later one, between the reactants and the products, among the states that it calculated. In r²SCAN+rVV10 it's from the path's start to the saddle.", "eV": {"r²SCAN+rVV10": 0.28, "HSE06-D3(BJ)": 0.4, "rev-vdW-DF2": 0.3, "RPBE": 0.66}, "agreement": "The slab's 3 methods with dispersion span 0.12 eV, or 43% of r²SCAN+rVV10's value.", "zero_point_term_to_add_eV": {"r²SCAN+rVV10": -0.12}}, {"quantity": "adsorption energy", "definition": "The energy of the path's start less that of the reactants apart. It's negative where the gas binds. In that state Ge3–P112 formed already, though none of the step's bonds has parted. Only places near the reacting sites were searched.", "eV": {"r²SCAN+rVV10": -0.24, "HSE06-D3(BJ)": -0.42, "rev-vdW-DF2": -0.09, "RPBE": 0.33}, "agreement": "The slab's 3 methods with dispersion agree on the sign, and span 0.33 eV, or 137% of r²SCAN+rVV10's value. RPBE, without dispersion, has the opposite sign to r²SCAN+rVV10.", "zero_point_term_to_add_eV": {"r²SCAN+rVV10": 0.08}}, {"quantity": "reaction energy", "definition": "The energy of the path's end less that of the reactants apart. It's negative where the step releases energy. The product is the minimum in which this path ends, and may not be the lowest.", "eV": {"r²SCAN+rVV10": -0.95, "HSE06-D3(BJ)": -1.12, "rev-vdW-DF2": -0.61, "RPBE": -0.27}, "agreement": "The slab's 3 methods with dispersion agree on the sign, and span 0.51 eV, or 54% of r²SCAN+rVV10's value. RPBE, without dispersion, has the same sign as r²SCAN+rVV10.", "zero_point_term_to_add_eV": {"r²SCAN+rVV10": 0.03}}], "rate_constants": {"about": "log₁₀ of rates in s⁻¹ over one saddle at one site, by harmonic transition-state theory. Each takes its method's energies, and r²SCAN+rVV10's quantum vibrations of the atoms that the zero-point terms cover, with those under 50 cm⁻¹ raised to that. The spread is that of the methods with dispersion. It isn't the whole error, since tunnelling, other paths, anharmonic motion and the other atoms' entropy are left out. None is given where a barrier is too low for the theory, or from a molecule that the method binds by under 3kT. They haven't been checked against measurements, and aren't rates of growth or etching.", "tables": [{"of": "From the gas over the saddle. It's for a free site and an ideal gas at 1 Torr, and holds while adsorbed molecules mostly desorb again. None is given where they would mostly fill the site.", "rates": [{"celsius": 300, "log10_per_second": {"r²SCAN+rVV10": 1.7, "HSE06-D3(BJ)": 2.3, "rev-vdW-DF2": 0.2, "RPBE": -3.7}, "spread_in_decades": 2.1}, {"celsius": 400, "log10_per_second": {"r²SCAN+rVV10": 1.8, "HSE06-D3(BJ)": 2.3, "rev-vdW-DF2": 0.5, "RPBE": -2.8}, "spread_in_decades": 1.8}, {"celsius": 500, "log10_per_second": {"r²SCAN+rVV10": 1.9, "HSE06-D3(BJ)": 2.3, "rev-vdW-DF2": 0.8, "RPBE": -2.1}, "spread_in_decades": 1.5}]}, {"of": "From the path's start over the saddle. The molecule can desorb instead, so this doesn't rank gases by how readily they react.", "rates": [{"celsius": 300, "log10_per_second": {"r²SCAN+rVV10": 10.5, "HSE06-D3(BJ)": 9.5, "rev-vdW-DF2": null, "RPBE": null}}, {"celsius": 400, "log10_per_second": {"r²SCAN+rVV10": null, "HSE06-D3(BJ)": 9.9, "rev-vdW-DF2": null, "RPBE": null}}, {"celsius": 500, "log10_per_second": {"r²SCAN+rVV10": null, "HSE06-D3(BJ)": 10.2, "rev-vdW-DF2": null, "RPBE": null}}]}, {"of": "Backwards from the path's end over the saddle.", "rates": [{"celsius": 300, "log10_per_second": {"r²SCAN+rVV10": 4.5, "HSE06-D3(BJ)": 3.5, "rev-vdW-DF2": 6.0, "RPBE": 5.1}, "spread_in_decades": 2.5}, {"celsius": 400, "log10_per_second": {"r²SCAN+rVV10": 5.7, "HSE06-D3(BJ)": 4.9, "rev-vdW-DF2": 7.0, "RPBE": 6.2}, "spread_in_decades": 2.1}, {"celsius": 500, "log10_per_second": {"r²SCAN+rVV10": 6.7, "HSE06-D3(BJ)": 5.9, "rev-vdW-DF2": 7.8, "RPBE": 7.1}, "spread_in_decades": 1.9}]}]}, "notes": ["HSE06-D3(BJ)'s values are less sure, since the program warned of the saddle (dispersion reference change)."], "states": {"about": "All of these are r²SCAN+rVV10's, unless a key names another method. An atom's number is its place in the cell, and a bonded neighbour is any atom within about 1.3 times the sum of the covalent radii, which at a saddle can be a mere contact. Energies count from the surface before the step, with any arriving gas far away. An imaginary wavenumber is from DFT's curvature along a direction that the optimiser's model gave, so its size is a lower limit. Stiff vibrations are the harmonic ones above 1300 cm⁻¹, of the atoms around the reacting bonds alone. Bader's charges are left out where their basins were doubtful, and on a slab with covalent bonds between like atoms, where their signs can mislead. Löwdin's are on another scale, and are too positive by the electrons that their orbitals miss, as their mean shows. A slab's gap and edges are those of the whole thin slab at its k-points, surface states and underside included, so they aren't the material's own. Those points omit Γ, so they can overstate even the slab's gap, and serve only to compare states. Where a molecule has no bound empty level, its LUMO is a state of its box. The dipole is the whole cell's, and is positive where its positive end is on top.", "in_order": [{"state": "the surface before the step", "is": "a minimum", "lengths_Å": {"Ge110–Ge4": 2.63}, "bonded_neighbours_Å": {"Ge3": "Ge14 2.48, Ge17 2.48, Ge15 2.48", "Ge4": "Ge16 2.49, Ge13 2.50, Ge18 2.50, Ge110 2.63", "Ge110": "Ge16 2.59, Ge2 2.62, Ge4 2.63, Ge6 2.63"}, "loewdin_charges_e": {"Ge3": -0.09, "Ge4": 0.03, "Ge110": 0.11, "mean of all atoms": 0.03}, "gap_eV": {"r²SCAN+rVV10": 0.6, "HSE06-D3(BJ)": 0.87}, "band_edges_from_the_vacuum_eV": {"r²SCAN+rVV10": {"highest_filled": -4.81, "lowest_empty": -4.21}, "HSE06-D3(BJ)": {"highest_filled": -4.88, "lowest_empty": -4.01}}, "dipole_e_Å": -0.26}, {"state": "the arriving gas", "is": "a molecule of PH₃", "lengths_Å": {"P112–H113": 1.42}, "stiff_vibrations_per_cm": [2395, 2403, 2405], "bonded_neighbours_Å": {"P112": "H113 1.42, H114 1.42, H115 1.42", "H113": "P112 1.42"}, "loewdin_charges_e": {"P112": 0.06, "H113": 0.04, "mean of all atoms": 0.05}, "homo_lumo_gap_eV": {"r²SCAN+rVV10": 6.77, "HSE06-D3(BJ)": 6.92}}, {"state": "the path's start", "is": "a minimum", "energy_eV": -0.24, "lengths_Å": {"P112–Ge3": 2.38, "H113–Ge110": 3.07, "P112–H113": 1.41, "Ge110–Ge4": 2.7}, "stiff_vibrations_per_cm": [2397, 2442, 2457], "bonded_neighbours_Å": {"Ge3": "P112 2.38, Ge15 2.44, Ge14 2.45, Ge17 2.45", "Ge4": "Ge16 2.47, Ge13 2.51, Ge18 2.52, Ge110 2.70", "Ge110": "Ge4 2.70, Ge2 2.71, Ge6 2.72", "P112": "H114 1.41, H115 1.41, H113 1.41, Ge3 2.38", "H113": "P112 1.41"}, "loewdin_charges_e": {"Ge3": 0.06, "Ge4": -0.03, "Ge110": -0.02, "P112": 0.46, "H113": 0.08, "mean of all atoms": 0.03}, "gap_eV": {"r²SCAN+rVV10": 0.27, "HSE06-D3(BJ)": 0.48}, "dipole_e_Å": 0.2}, {"state": "the saddle", "is": "a saddle", "energy_eV": 0.04, "lengths_Å": {"P112–Ge3": 2.42, "H113–Ge110": 1.84, "P112–H113": 1.71, "Ge110–Ge4": 2.77}, "angles_deg": {"H113–P112–Ge3": 138, "P112–H113–Ge110": 127, "Ge4–Ge110–H113": 180}, "imaginary_wavenumber_per_cm": 528, "stiff_vibrations_per_cm": [2393, 2414], "bonded_neighbours_Å": {"Ge3": "P112 2.42, Ge14 2.43, Ge17 2.43, Ge15 2.47", "Ge4": "Ge16 2.48, Ge13 2.52, Ge18 2.52, Ge110 2.77", "Ge110": "H113 1.84, Ge2 2.62, Ge6 2.63, Ge4 2.77, Ge16 2.91", "P112": "H114 1.42, H115 1.42, H113 1.71, Ge3 2.42", "H113": "P112 1.71, Ge110 1.84"}, "loewdin_charges_e": {"Ge3": 0.04, "Ge4": -0.03, "Ge110": 0.09, "P112": 0.26, "H113": -0.01, "mean of all atoms": 0.03}, "gap_eV": {"r²SCAN+rVV10": 0.51, "HSE06-D3(BJ)": 0.78}, "dipole_e_Å": 0.01}, {"state": "the path's end", "is": "a minimum", "energy_eV": -0.95, "lengths_Å": {"P112–Ge3": 2.34, "H113–Ge110": 1.55, "P112–H113": 4.47, "Ge110–Ge4": 2.59}, "stiff_vibrations_per_cm": [1975, 2353, 2364], "bonded_neighbours_Å": {"Ge3": "P112 2.34, Ge14 2.43, Ge17 2.43, Ge15 2.43", "Ge4": "Ge16 2.47, Ge13 2.52, Ge18 2.52, Ge110 2.59", "Ge110": "H113 1.55, Ge2 2.58, Ge6 2.58, Ge4 2.59, Ge16 2.90", "P112": "H115 1.42, H114 1.42, Ge3 2.34", "H113": "Ge110 1.55"}, "loewdin_charges_e": {"Ge3": 0.1, "Ge4": 0.0, "Ge110": 0.17, "P112": 0.01, "H113": -0.02, "mean of all atoms": 0.03}, "gap_eV": {"r²SCAN+rVV10": 0.52, "HSE06-D3(BJ)": 0.79}, "dipole_e_Å": -0.2}]}, "structures": {"about": "Positions in Å of the reacting groups and the atoms that hold them, with the vacuum along +z. The slab is periodic in its plane, so two bonded atoms may be printed a cell apart. The minima and saddles are r²SCAN+rVV10's.", "the path's start": "Ge2 9.39 0.17 18.26; Ge3 5.79 2.00 17.89; Ge4 12.47 2.00 18.26; Ge6 9.38 3.83 18.26; Ge13 13.69 -0.08 17.54; Ge14 7.03 -0.06 17.42; Ge15 3.39 2.00 17.44; Ge16 10.37 2.00 16.94; Ge17 7.03 4.06 17.42; Ge18 13.69 4.08 17.54; Ge110 10.40 2.00 19.99; P112 6.05 2.01 20.25; H113 7.40 2.01 20.66; H114 5.53 0.91 20.97; H115 5.52 3.10 20.97", "the saddle": "Ge2 9.32 0.17 18.12; Ge3 5.84 2.00 18.18; Ge4 12.47 2.00 18.24; Ge6 9.31 3.84 18.12; Ge13 13.69 -0.09 17.55; Ge14 6.95 -0.01 17.38; Ge15 3.45 2.01 17.54; Ge16 10.40 2.01 16.88; Ge17 6.95 4.01 17.38; Ge18 13.70 4.10 17.55; Ge110 10.18 2.01 19.79; P112 7.04 2.00 20.28; H113 8.66 2.01 20.82; H114 6.52 0.94 21.05; H115 6.52 3.07 21.05", "the path's end": "Ge2 9.39 0.20 18.12; Ge3 5.77 2.00 18.21; Ge4 12.46 2.00 18.12; Ge6 9.39 3.80 18.12; Ge13 13.71 -0.10 17.54; Ge14 6.97 0.02 17.47; Ge15 3.46 2.01 17.45; Ge16 10.39 2.01 16.77; Ge17 6.96 3.99 17.47; Ge18 13.72 4.11 17.54; Ge110 10.39 2.01 19.67; P112 5.95 2.00 20.54; H113 10.36 2.01 21.22; H114 4.99 0.96 20.71; H115 4.98 3.03 20.72"}, "run_times": ["relaxations with the learned potential PET-MAD and D3(BJ) (111 atoms): 57 s on 8 vCPUs (AMD EPYC).", "search for the step's paths with the learned potential PET-MAD and D3(BJ) (115 atoms): 2,208 s on 16 vCPUs (AMD EPYC).", "r²SCAN+rVV10 relaxation in our DFT code, with the learned potential PET-MAD choosing the steps, 4 runs (111 to 115 atoms): 97 to 578 s each on 16 vCPUs (AMD EPYC, Intel Xeon).", "r²SCAN+rVV10 single point in our DFT code, with a search for lower electronic states, 7 runs (111 to 115 atoms): 331 to 3,262 s each on 16 vCPUs (AMD EPYC, Intel Xeon).", "r²SCAN+rVV10 relaxation of a molecule in our DFT code, with the learned potential PET-MAD choosing the steps, 2 runs (4 atoms): 12 to 22 s each on 8 vCPUs (AMD EPYC).", "r²SCAN+rVV10 single point of a molecule in our DFT code, with a search for lower electronic states (4 atoms): 16 s on 8 vCPUs (AMD EPYC).", "r²SCAN+rVV10 search for saddles and their ends in our DFT code, with the learned potential PET-MAD choosing the steps (115 atoms): 4,496 s on 16 vCPUs (Intel Xeon).", "r²SCAN+rVV10 relaxation in our DFT code, with the learned potential PET-MAD choosing the steps (115 atoms): 582 s on 32 vCPUs (AMD EPYC 9755).", "r²SCAN+rVV10 single point in our DFT code, with a search for lower electronic states (115 atoms): 843 s on 32 vCPUs (Intel Xeon).", "rev-vdW-DF2 single point of a molecule in our DFT code, with a search for lower electronic states (4 atoms): 9 s on 8 vCPUs (AMD EPYC).", "RPBE single point of a molecule in our DFT code, with a search for lower electronic states (4 atoms): 6 s on 8 vCPUs (AMD EPYC).", "HSE06-D3(BJ) single point of a molecule in our DFT code, with a search for lower electronic states (4 atoms): 10 s on 8 vCPUs (AMD EPYC).", "rev-vdW-DF2 single point in our DFT code, with a search for lower electronic states (111 atoms): 1,041 s on 16 vCPUs (Intel Xeon).", "RPBE single point in our DFT code, with a search for lower electronic states (111 atoms): 260 s on 16 vCPUs (AMD EPYC).", "HSE06-D3(BJ) single point in our DFT code, with a search for lower electronic states (111 atoms): 1,882 s on 32 vCPUs (Intel Xeon).", "rev-vdW-DF2 single points on 3 structures in our DFT code, with a search for lower electronic states (115 atoms): 3,368 s on 16 vCPUs (Intel Xeon).", "RPBE single points on 3 structures in our DFT code, with a search for lower electronic states (115 atoms): 1,621 s on 16 vCPUs (Intel Xeon).", "HSE06-D3(BJ) single points on 3 structures in our DFT code, with a search for lower electronic states (115 atoms): 3,006 s on 32 vCPUs (Intel Xeon).", "r²SCAN+rVV10 force constants by finite differences in our DFT code, 4 runs (111 to 115 atoms): 2,016 to 4,929 s each on 16 vCPUs (AMD EPYC, Intel Xeon).", "r²SCAN+rVV10 force constants by finite differences in our DFT code (4 atoms): 36 s on 8 vCPUs (AMD EPYC)."]}